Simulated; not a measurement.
{"title": "Re dissolved in CuAl₂", "series": ["Guests in CuAl₂, on the Al site", "Guests in CuAl₂, on the Cu site", "Re in intermetallic compounds, on a host atom's site"], "method": "Plane-wave PAW DFT in our DFT code, in a neutral periodic cell of the ideal crystal, of fixed size, at 0 K, with no zero-point energy or spin–orbit coupling. The learned potential PET-MAD-S 1.6 proposed starting structures, and gives none of the values. r²SCAN relaxed them with quicker settings: a 2×2×2 k-mesh, a smearing of 0.2 eV, coarser grids, larger cores for a host's late metals, and plane waves that fade out around 390 eV. r²SCAN's energies are single points at those structures, on a 6×6×5 mesh (interpolated from a coarser one) with that cutoff at 450 eV and a search for lower electronic and magnetic states, and are extrapolated from a smearing of 0.1 eV to none. PBEsol, RPBE and optB86b-vdW gave single points on the coarse mesh, with spin only where r²SCAN has moments and with those structures stretched to each one's own lattice, and take r²SCAN's correction for the mesh.", "definitions": "A solution energy is that of putting one guest atom in the crystal, and is positive where that costs energy. The guest comes from hexagonal close-packed Re. A removed host atom goes to a reservoir at either of two limits. Each is where the host meets that pure element (face-centred cubic Cu; face-centred cubic Al) or, if that comes first, where the other element's vacancies cost nothing. Each method has its own limits, which are named as in r²SCAN. These are outer bounds, which ignore antisites, the host's other compounds and any that the guest would form. A relaxation volume is by how much the defect would swell the crystal at a fixed shape (which the bulk modulus also assumes), from the cell's pressure. The strain energy is roughly what that swelling would take off the solution energy, and hasn't been taken off. A route's highest saddle includes the making of any vacancy, and so is its activation energy in equilibrium, along its easiest direction. Routes and sites that aren't listed aren't compared, and may be lower.", "known_errors": "These solution energies haven't been checked against measurements. In compounds, activation energies were on average 51% off the measured ones, and 9 of 10 were too high. That misses our mark for the values. In tests, a final mesh 1.6 times as dense moved 9 solution energies by 0.03 eV on average (0.9% of their size, and 0.06 eV at most). Cells of twice the size moved 15 solution energies by 0.05 eV on average (1.4% of their size, and 0.19 eV at most). VASP in our DFT code's place moved 9 solution energies by 0.01 eV on average (0.3% of their size, and 0.03 eV at most).", "host": {"name": "CuAl₂", "structure": "the θ phase", "space_group": "I4/mcm (140)", "r²SCAN lattice constants, Å": [6.001, 6.001, 4.801], "r²SCAN bulk modulus, GPa": 114, "supercell": "96 sites, at least 12 Å from their images", "formation energy, eV per atom": {"r²SCAN": -0.16, "PBEsol": -0.17, "RPBE": -0.15, "optB86b-vdW": -0.16}, "r²SCAN mean Bader charges, e": {"Cu": -2.1, "Al": 1.06}, "r²SCAN chemical potentials, in eV from the pure elements'": {"Cu-rich": {"Cu": 0.0, "Al": -0.24}, "Al-rich": {"Cu": -0.48, "Al": 0.0}}}, "sites": {"on the Cu site": {"solution energy, eV": {"against pure Cu": {"r²SCAN": 0.55, "PBEsol": 0.64, "RPBE": 0.49, "optB86b-vdW": 0.54}, "Cu-rich": {"r²SCAN": 0.55, "PBEsol": 0.64, "RPBE": 0.49, "optB86b-vdW": 0.54}, "Al-rich": {"r²SCAN": 0.07, "PBEsol": 0.12, "RPBE": 0.04, "optB86b-vdW": 0.06}}, "agreement": "r²SCAN, PBEsol, RPBE and optB86b-vdW put its value against pure Cu from 0.49 to 0.64 eV, a spread of 27% of r²SCAN's value.", "in r²SCAN": {"guest's nearest atoms' distances, Å": {"Cu": [2.51, 2.51], "Al": [2.56, 2.56, 2.56, 2.56, 2.56, 2.56, 2.56, 2.56]}, "guest's Bader charge, e": -4.57, "guest's Bader volume, Å³": 34.8, "guest's moment, μB": 0.0, "relaxation volume, Å³": 7.3, "those distances in the perfect crystal, Å": {"Cu": [2.4, 2.4], "Al": [2.56, 2.56, 2.56, 2.56, 2.56, 2.56, 2.56, 2.56]}, "guest's distance from the site, Å": 0.0, "largest move of a host atom, Å": 0.11, "strain energy of the fixed cell, eV": 0.01, "atoms around the guest (x y z from it, Å)": "Cu 0.00 0.00 2.51; Cu 0.00 0.00 -2.51; Al -2.05 0.94 -1.20; Al 0.94 -2.06 1.20; Al 2.05 -0.94 -1.20; Al -0.94 2.06 1.20; Al 0.95 2.06 -1.19; Al 2.06 0.95 1.19; Al -0.95 -2.06 -1.19; Al -2.06 -0.95 1.19"}}, "on the Al site": {"solution energy, eV": {"against pure Al": {"r²SCAN": 0.94, "PBEsol": 1.17, "RPBE": 1.18, "optB86b-vdW": 1.2}, "Cu-rich": {"r²SCAN": 0.7, "PBEsol": 0.91, "RPBE": 0.96, "optB86b-vdW": 0.96}, "Al-rich": {"r²SCAN": 0.94, "PBEsol": 1.17, "RPBE": 1.18, "optB86b-vdW": 1.2}}, "agreement": "r²SCAN, PBEsol, RPBE and optB86b-vdW put its value against pure Al from 0.94 to 1.20 eV, a spread of 28% of r²SCAN's value.", "in r²SCAN": {"guest's nearest atoms' distances, Å": {"Al": [2.5, 2.8, 2.81, 2.87, 2.87, 2.87, 2.88, 3.01, 3.01], "Cu": [2.71, 2.71, 2.71, 2.72]}, "guest's Bader charge, e": -1.86, "guest's Bader volume, Å³": 25.7, "guest's moment, μB": 0.0, "relaxation volume, Å³": -4.5, "those distances in the perfect crystal, Å": {"Cu": [2.56, 2.56, 2.56, 2.56], "Al": [2.7, 2.85, 2.85, 3.07, 3.07, 3.07, 3.07, 3.19, 3.19, 3.19, 3.19]}, "guest's distance from the site, Å": 0.29, "largest move of a host atom, Å": 0.22, "strain energy of the fixed cell, eV": 0.01, "atoms around the guest (x y z from it, Å)": "Al -1.77 1.77 0.00; Cu 2.31 0.78 -1.19; Cu -0.78 -2.31 -1.19; Cu 2.31 0.78 1.19; Cu -0.78 -2.31 1.19; Al 1.20 -1.20 -2.23; Al 1.20 -1.20 2.24; Al -1.66 -0.23 -2.34; Al -1.66 -0.23 2.34; Al 0.23 1.66 -2.34; Al 0.23 1.66 2.34; Al 1.24 2.74 0.00; Al -2.74 -1.24 0.00; Al 1.28 -3.18 0.00; Al 3.18 -1.28 0.00"}}}, "compared": {"Cu-rich": {"lowest of these sites": {"r²SCAN": "Cu site", "PBEsol": "Cu site", "RPBE": "Cu site", "optB86b-vdW": "Cu site"}, "each route's highest saddle over the guest on its lowest site, eV": {"by Al vacancies": {"r²SCAN": 2.42, "PBEsol": 2.59, "RPBE": 2.49, "optB86b-vdW": 2.54}}}, "Al-rich": {"lowest of these sites": {"r²SCAN": "Cu site", "PBEsol": "Cu site", "RPBE": "Cu site", "optB86b-vdW": "Cu site"}, "each route's highest saddle over the guest on its lowest site, eV": {"by Al vacancies": {"r²SCAN": 3.38, "PBEsol": 3.64, "RPBE": 3.4, "optB86b-vdW": 3.5}}}}, "run_times": ["r²SCAN relaxation of the perfect supercell, in our DFT code (96 atoms): 31 s on 16 vCPUs (AMD EPYC).", "r²SCAN single points at the full cutoff, on the fine mesh with a search for lower electronic states, and on the coarse mesh, in our DFT code (96 atoms): 420 s on 16 vCPUs (AMD EPYC).", "single points in PBEsol, RPBE, optB86b-vdW, in our DFT code (96 atoms): 53 s on 8 vCPUs (AMD EPYC).", "relaxations of a reference crystal or molecule in each functional, in our DFT code, 8 runs (1 to 6 atoms): 5 to 119 s each on 8 vCPUs (AMD EPYC).", "a search for single sites' forms with the learned potential PET-MAD-S 1.6, which only proposes structures, 2 runs (96 atoms): 84 to 99 s each on 4 vCPUs (AMD EPYC).", "r²SCAN relaxations of one site, in our DFT code, 2 runs (96 atoms): 55 to 65 s each on 8 vCPUs (AMD EPYC).", "r²SCAN single points at the full cutoff, on the fine mesh with a search for lower electronic states, and on the coarse mesh, in our DFT code, 2 runs (96 atoms): 25 to 30 s each on one H100.", "single points in PBEsol, RPBE, optB86b-vdW, in our DFT code, 2 runs (96 atoms): 14 to 17 s each on one H100."]}